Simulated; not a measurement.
{"material": "α-FeSi₂ on InAs(110)", "family": "semiconductors under one contact", "design": {"semiconductor": "InAs", "face": "(110)", "contact": "alpha-FeSi2"}, "name": "α-FeSi₂ on InAs(110)", "semiconductor": "InAs", "semiconductor_face": "(110)", "contact": "alpha-FeSi2", "contact_structure": "tetragonal", "contact_space_group": "P4/mmm", "spin": "none, so any magnetic order is left out", "terminating_element": null, "segregated_element": null, "method": "Periodic cells of alternating semiconductor and contact, each with two interfaces and its own orientation of the contact, which takes the strain. The learned potential PET-MAD chose each cell's endings and arrangement. Our DFT code then relaxed all but the semiconductor's middle in r²SCAN (PAW, 480 eV). A barrier joins r²SCAN's Fermi level to the bulk's HSE06 band edges through the electrostatic potential in that middle, with spin–orbit coupling in the valence edge. It and the interface energy are means of the cell's two interfaces. The interface energy is against the bulk semiconductor and the strained contact, whose strain energy is the learned potential's, at the chemical potentials given, which are in the middle of any range that is left free, and against the pure element for any added atoms. That with no reservoir has each cell at the potentials that favour it least, of those that the two crystals allow. A relaxation has settled once its forces are under 0.12 eV/Å and the next step promises under 0.03 eV, or once they are under 0.35 eV/Å and two steps have gained under 0.03 eV.", "check_against_measurements": {"summary": "The calculated electron barriers were compared with 84 published values, for cleanly laid metals and a few silicides on 16 semiconductors, and their difference between two semiconductors under one contact was 0.42 eV off (root mean square), or 0.38 eV without two partly finished cases. Diamond, SiC, GaN and ZnO were then set aside, as their barriers had been 0.6 to 1.2 eV off in separate checks of changing the contact, and on the other eleven it was 0.30 eV off, against 0.58 eV for predicting none, with barriers that were 0.16 eV too low on average, and nearly 0.4 eV on ZnS, ZnTe and CdTe. The difference between two contacts on one III–V crystal was worse than predicting none, and so was that between two nitrides or other such compounds on Si or Ge. On Ge, counting a later comparison, six of the seven contacts that were calculated under 0.35 eV measure 0.49 to 0.60. The ordered alloys, InAs, GaSb, AlSb, AlP, BP, BAs, BeTe, CdSe, the polar faces of CdS, compound contacts on any of these but Si and Ge, hole barriers, interface energies and the effect of changing the face are unchecked.", "properties": {"electron barrier": {"bar": "missed, with an error in a change of 0.42 eV, against a bar of 0.40 and 1.50 for predicting no change, once two partly finished cases are counted", "least_change_taken_as_resolved": "0.45 eV"}}, "failed": {"a barrier's change between two contacts on one III–V crystal": "an error in a change of 0.22 eV, against a bar of 0.40 and 0.17 for predicting no change", "a barrier's change between two nitrides or other such compounds on Si or Ge": "an error in a change of 0.36 eV, against a bar of 0.40 and 0.26 for predicting no change"}}, "notes": ["arsenic's chemical potential is against its layers as r²SCAN relaxed them, which lie much further apart than in grey arsenic", "every interface is clean and at 0 K; the search lets the outer 3 to 4 Å of each crystal mix, which for a reactive metal can take up most or all of the contact, as that may be only 11 Å thick", "the search is short and can miss the lowest arrangement, and the barriers have no image lowering or band bending", "the k-mesh is shifted to leave out the zone's centre, so states at a band's very edge aren't sampled; a negative barrier means that the Fermi level lies in the band, and its size is rough", "VASP supplied the band edges' small steps from the k-mesh to the true extrema, and the spin–orbit shift"], "caution": "Some of these results are doubtful; see the notes after them.", "electron_barrier_eV": -0.49, "hole_barrier_eV": 0.74, "hse06_band_gap_eV": 0.25, "interface_energy_J_per_m2": 1.75, "interface_energy_with_no_reservoir_J_per_m2": 2.01, "values_are": "means over the cells", "cells_without_a_result": 0, "barrier_standard_error_eV": 0.08, "barrier_standard_error_is": "from these cells' scatter", "chemical_potentials_against_the_elements_eV": {"In": -0.39, "As": -0.39, "Fe": -0.32, "Si": -0.16}, "cells": [{"contact_face": "(001)", "contact_strains_percent": [1.8, -4.0], "area_angstrom2": 105.5, "formula": "As51Fe45In48Si85", "electron_barrier_eV": -0.68, "hole_barrier_eV": 0.93, "interface_energy_J_per_m2": 1.5, "k_mesh": [4, 2, 1], "largest_force_eV_per_angstrom": 0.111, "relaxation_settled": true, "thickest_mixed_layer_angstrom": 0.0, "contact_atoms": 130, "contact_atoms_over_3.6_angstrom_from_the_semiconductors": 100, "structure_from_the_learned_potential": {"lattice_angstrom": [[0.0, 6.108, 0.0], [-17.276, 0.0, 0.0], [8.052, -1.661, 41.71]], "species": ["Si", "Si", "Si", "Si", "Si", "Si", "Si", "Si", "Si", "Si", "Si", "Si", "Si", "Si", "Si", "Fe", "Fe", "Fe", "Fe", "Fe", "Fe", "Fe", "Fe", "Fe", "Fe", "Fe", "Fe", "Fe", "Fe", "Fe", "Si", "Si", "Si", "Si", "Si", "Si", "Si", "Si", "Si", "Si", "Si", "Si", "As", "As", "In", "As", "As", "As", "In", "As", "In", "In", "As", "In", "In", "As", "In", "In", "As", "As", "As", "As", "As", "In", "As", "In", "In", "In", "In", "As", "In", "As", "In", "As", "In", "As", "In", "As", "In", "As", "In", "As", "In", "As", "In", "As", "In", "As", "In", "As", "In", "As", "In", "As", "In", "As", "In", "As", "In", "As", "In", "As", "In", "As", "In", "As", "In", "As", "In", "As", "In", "As", "In", "As", "In", "As", "In", "In", "In", "As", "As", "In", "As", "As", "As", "In", "In", "As", "As", "In", "As", "In", "In", "In", "In", "As", "In", "As", "As", "As", "As", "Si", "Si", "Si", "Si", "Si", "Si", "Si", "Si", "Si", "Si", "Si", "Si", "Si", "Fe", "Fe", "Fe", "Fe", "Fe", "Fe", "Fe", "Fe", "Fe", "Fe", "Fe", "Fe", "Fe", "Fe", "Fe", "Si", "Si", "Si", "Si", "Si", "Si", "Si", "Si", "Si", "Si", "Si", "Si", "Si", "Si", "Si", "Si", "Si", "Si", "Si", "Si", "Si", "Si", "Si", "Si", "Si", "Si", "Si", "Si", "Si", "Si", "Fe", "Fe", "Fe", "Fe", "Fe", "Fe", "Fe", "Fe", "Fe", "Fe", "Fe", "Fe", "Fe", "Fe", "Fe", "Si", "Si", "Si", "Si", "Si", "Si", "Si", "Si", "Si", "Si", "Si", "Si", "Si", "Si", "Si"], "cartesian_positions_angstrom": [[-8.54, 2.338, -17.152], [-6.12, 3.492, -17.161], [-0.45, 3.49, -17.157], [-15.335, 4.696, -17.134], [-1.633, 5.949, -17.133], [-16.545, 1.072, -17.117], [-4.981, 1.037, -17.127], [-7.34, 5.97, -17.11], [-9.676, 4.79, -17.09], [-14.208, 2.272, -17.087], [-3.858, 4.699, -17.086], [-2.763, 2.283, -17.086], [-10.821, 1.111, -17.04], [-13.075, 5.949, -17.032], [-11.951, 3.534, -17.023], [-17.137, 5.303, -15.964], [-6.738, 1.717, -15.952], [-7.91, 4.122, -15.903], [-15.96, 2.918, -15.839], [-1.031, 1.668, -15.847], [-5.573, 5.306, -15.831], [-14.819, 0.44, -15.801], [-9.083, 0.526, -15.768], [-2.176, 4.1, -15.674], [-11.368, 5.375, -15.627], [-10.229, 2.965, -15.627], [-3.309, 0.436, -15.646], [-13.67, 4.094, -15.605], [-12.518, 1.708, -15.595], [-4.428, 2.848, -15.514], [-8.355, 2.273, -14.456], [-0.358, 3.425, -14.44], [-6.246, 3.625, -14.434], [-1.381, 5.941, -14.434], [-5.316, 0.958, -14.395], [-9.393, 4.829, -14.362], [-15.563, 4.849, -14.345], [-14.508, 2.204, -14.289], [-13.192, 5.976, -14.276], [-10.72, 1.126, -14.236], [-2.629, 2.202, -14.218], [-3.883, 4.761, -14.213], [-11.94, 3.581, -13.99], [-7.219, 2.94, -12.358], [-17.03, 6.086, -12.17], [-6.174, 0.77, -12.148], [-14.978, 1.752, -11.964], [-2.072, 1.628, -11.94], [-8.627, 5.557, -11.929], [-10.612, 1.218, -11.846], [-3.766, 5.717, -11.744], [-12.983, 0.014, -11.706], [-0.006, 4.715, -9.84], [-10.797, 3.01, -9.803], [-15.181, 3.154, -9.743], [-12.952, 4.531, -9.68], [-2.065, 3.057, -9.707], [-6.499, 3.121, -9.576], [-4.251, 4.479, -9.544], [-8.68, 4.556, -9.53], [-15.12, 1.555, -7.621], [-10.847, 1.551, -7.596], [-2.094, 1.52, -7.574], [-17.233, 6.092, -7.562], [-6.475, 1.465, -7.557], [-12.976, 6.112, -7.537], [-4.264, 0.04, -7.492], [-8.711, 0.061, -7.466], [-10.797, 3.054, -5.399], [-12.957, 4.581, -5.399], [-6.478, 3.054, -5.399], [-8.638, 4.581, -5.399], [-2.16, 3.054, -5.399], [-4.319, 4.581, -5.399], [-15.116, 3.054, -5.399], [0.0, 4.581, -5.399], [-8.638, 0.0, -3.239], [-10.797, 1.527, -3.239], [-4.319, 0.0, -3.239], [-6.478, 1.527, -3.239], [0.0, 0.0, -3.239], [-2.16, 1.527, -3.239], [-12.957, 0.0, -3.239], [-15.116, 1.527, -3.239], [-6.478, 3.054, -1.08], [-8.638, 4.581, -1.08], [-2.16, 3.054, -1.08], [-4.319, 4.581, -1.08], [-15.116, 3.054, -1.08], [0.0, 4.581, -1.08], [-10.797, 3.054, -1.08], [-12.957, 4.581, -1.08], [-4.319, 0.0, 1.08], [-6.478, 1.527, 1.08], [0.0, 0.0, 1.08], [-2.16, 1.527, 1.08], [-12.957, 0.0, 1.08], [-15.116, 1.527, 1.08], [-8.638, 0.0, 1.08], [-10.797, 1.527, 1.08], [-2.16, 3.054, 3.239], [-4.319, 4.581, 3.239], [-15.116, 3.054, 3.239], [0.0, 4.581, 3.239], [-10.797, 3.054, 3.239], [-12.957, 4.581, 3.239], [-6.478, 3.054, 3.239], [-8.638, 4.581, 3.239], [0.0, 0.0, 5.399], [-2.16, 1.527, 5.399], [-12.957, 0.0, 5.399], [-15.116, 1.527, 5.399], [-8.638, 0.0, 5.399], [-10.797, 1.527, 5.399], [-4.319, 0.0, 5.399], [-6.478, 1.527, 5.399], [-15.173, 3.151, 7.451], [-10.779, 3.118, 7.468], [-6.403, 3.081, 7.506], [-8.59, 4.547, 7.532], [-0.09, 4.558, 7.575], [-2.213, 2.989, 7.594], [-12.955, 4.584, 7.597], [-4.293, 4.631, 7.664], [-15.21, 1.465, 9.462], [-12.949, 0.2, 9.585], [-8.632, 0.033, 9.587], [-10.711, 1.575, 9.595], [-6.508, 1.551, 9.666], [-0.012, 6.02, 9.754], [-2.157, 1.46, 9.815], [-4.377, 0.027, 9.89], [-6.672, 3.063, 11.769], [-15.301, 2.485, 11.808], [-10.237, 2.752, 11.883], [-8.668, 4.901, 11.892], [-2.101, 3.022, 11.918], [-17.042, 4.454, 11.919], [-4.4, 4.427, 11.988], [-12.783, 3.501, 12.122], [-13.072, 5.881, 12.327], [-6.124, 0.668, 14.242], [-8.612, 5.41, 14.264], [-16.698, 4.501, 14.325], [-4.917, 4.398, 14.324], [-3.864, 1.819, 14.331], [-7.306, 3.014, 14.315], [-15.518, 1.847, 14.338], [-9.734, 1.927, 14.326], [-14.262, 5.573, 14.412], [-11.932, 0.486, 14.421], [-12.967, 3.142, 14.436], [-1.591, 2.985, 14.464], [-2.643, 5.598, 14.466], [-6.738, 4.902, 15.624], [-14.845, 3.721, 15.636], [-7.899, 1.197, 15.645], [-13.688, 1.291, 15.736], [-10.194, 0.025, 15.742], [-15.984, 0.049, 15.778], [-9.026, 3.646, 15.77], [-5.602, 2.476, 15.798], [-3.34, 3.708, 15.815], [-17.131, 2.531, 15.81], [-4.475, 0.03, 15.84], [-1.027, 4.914, 15.863], [-2.195, 1.277, 15.887], [-11.379, 2.429, 15.855], [-12.56, 4.934, 15.903], [-10.767, 4.284, 17.072], [-0.42, 0.669, 17.105], [-8.468, 5.492, 17.083], [-7.342, 3.065, 17.093], [-6.22, 0.642, 17.104], [-15.406, 1.893, 17.114], [-9.606, 1.814, 17.103], [-16.538, 4.314, 17.136], [-14.286, 5.561, 17.133], [-5.074, 4.317, 17.15], [-13.133, 3.099, 17.137], [-11.937, 0.646, 17.144], [-1.589, 3.113, 17.176], [-3.898, 1.873, 17.176], [-2.747, 5.53, 17.182], [-16.559, 4.303, 19.483], [-15.412, 1.864, 19.469], [-14.269, 5.528, 19.472], [-1.597, 3.089, 19.504], [-0.437, 0.642, 19.467], [-5.046, 4.303, 19.491], [-3.898, 1.863, 19.501], [-2.747, 5.526, 19.507], [-7.336, 3.07, 19.461], [-6.193, 0.629, 19.467], [-10.781, 4.286, 19.43], [-9.628, 1.835, 19.453], [-8.48, 5.506, 19.45], [-13.114, 3.078, 19.464], [-11.945, 0.63, 19.464], [-17.139, 2.477, 20.874], [-15.984, 0.028, 20.874], [-14.828, 3.688, 20.875], [-2.173, 1.259, 20.884], [-1.018, 4.924, 20.884], [-5.616, 2.466, 20.874], [-4.471, 0.028, 20.892], [-3.324, 3.699, 20.905], [-7.914, 1.233, 20.858], [-6.766, 4.905, 20.879], [-11.373, 2.462, 20.842], [-10.219, 0.014, 20.852], [-9.068, 3.68, 20.853], [-13.674, 1.245, 20.853], [-12.522, 4.907, 20.829], [-16.556, 4.308, 22.269], [-15.388, 1.856, 22.237], [-14.228, 5.514, 22.244], [-1.601, 3.099, 22.278], [-0.448, 0.653, 22.248], [-5.041, 4.302, 22.301], [-3.897, 1.867, 22.307], [-2.751, 5.541, 22.299], [-7.334, 3.066, 22.252], [-6.186, 0.635, 22.276], [-10.812, 4.301, 22.236], [-9.656, 1.85, 22.23], [-8.495, 5.519, 22.26], [-13.086, 3.071, 22.255], [-11.954, 0.636, 22.253]]}, "structure_relaxed_in_r2scan": {"lattice_angstrom": [[0.0, 6.108, 0.0], [-17.276, 0.0, 0.0], [8.038, -1.643, 41.755]], "species": ["Si", "Si", "Si", "Si", "Si", "Si", "Si", "Si", "Si", "Si", "Si", "Si", "Si", "Si", "Si", "Fe", "Fe", "Fe", "Fe", "Fe", "Fe", "Fe", "Fe", "Fe", "Fe", "Fe", "Fe", "Fe", "Fe", "Fe", "Si", "Si", "Si", "Si", "Si", "Si", "Si", "Si", "Si", "Si", "Si", "Si", "As", "As", "In", "As", "As", "As", "In", "As", "In", "In", "As", "In", "In", "As", "In", "In", "As", "As", "As", "As", "As", "In", "As", "In", "In", "In", "In", "As", "In", "As", "In", "As", "In", "As", "In", "As", "In", "As", "In", "As", "In", "As", "In", "As", "In", "As", "In", "As", "In", "As", "In", "As", "In", "As", "In", "As", "In", "As", "In", "As", "In", "As", "In", "As", "In", "As", "In", "As", "In", "As", "In", "As", "In", "As", "In", "In", "In", "As", "As", "In", "As", "As", "As", "In", "In", "As", "As", "In", "As", "In", "In", "In", "In", "As", "In", "As", "As", "As", "As", "Si", "Si", "Si", "Si", "Si", "Si", "Si", "Si", "Si", "Si", "Si", "Si", "Si", "Fe", "Fe", "Fe", "Fe", "Fe", "Fe", "Fe", "Fe", "Fe", "Fe", "Fe", "Fe", "Fe", "Fe", "Fe", "Si", "Si", "Si", "Si", "Si", "Si", "Si", "Si", "Si", "Si", "Si", "Si", "Si", "Si", "Si", "Si", "Si", "Si", "Si", "Si", "Si", "Si", "Si", "Si", "Si", "Si", "Si", "Si", "Si", "Si", "Fe", "Fe", "Fe", "Fe", "Fe", "Fe", "Fe", "Fe", "Fe", "Fe", "Fe", "Fe", "Fe", "Fe", "Fe", "Si", "Si", "Si", "Si", "Si", "Si", "Si", "Si", "Si", "Si", "Si", "Si", "Si", "Si", "Si"], "cartesian_positions_angstrom": [[-8.525, 2.338, -17.149], [-6.108, 3.479, -17.163], [-0.445, 3.485, -17.173], [-15.314, 4.672, -17.166], [-1.62, 5.948, -17.145], [-16.53, 1.069, -17.146], [-4.962, 1.034, -17.117], [-7.314, 5.965, -17.108], [-9.654, 4.789, -17.098], [-14.189, 2.239, -17.113], [-3.83, 4.688, -17.093], [-2.728, 2.267, -17.078], [-10.805, 1.102, -17.049], [-13.068, 5.94, -17.044], [-11.939, 3.526, -17.039], [-17.11, 5.295, -16.014], [-6.723, 1.719, -15.916], [-7.891, 4.108, -15.885], [-15.946, 2.901, -15.899], [-0.998, 1.662, -15.804], [-5.545, 5.285, -15.84], [-14.817, 0.409, -15.795], [-9.063, 0.528, -15.782], [-2.139, 4.099, -15.656], [-11.344, 5.368, -15.619], [-10.222, 2.965, -15.618], [-3.282, 0.436, -15.629], [-13.659, 4.076, -15.622], [-12.514, 1.696, -15.601], [-4.409, 2.861, -15.53], [-8.367, 2.277, -14.451], [-0.31, 3.416, -14.423], [-6.225, 3.606, -14.429], [-1.305, 5.906, -14.416], [-5.263, 0.946, -14.416], [-9.394, 4.819, -14.356], [-15.547, 4.792, -14.334], [-14.5, 2.193, -14.329], [-13.175, 5.949, -14.288], [-10.714, 1.113, -14.259], [-2.62, 2.214, -14.218], [-3.863, 4.754, -14.223], [-11.963, 3.547, -13.999], [-7.174, 2.884, -12.334], [-17.08, 6.0, -12.219], [-6.154, 0.708, -12.186], [-15.068, 1.745, -11.991], [-2.099, 1.697, -11.909], [-8.642, 5.557, -11.961], [-10.646, 1.212, -11.836], [-3.73, 5.721, -11.754], [-13.042, 0.034, -11.73], [-0.049, 4.729, -9.814], [-10.82, 3.025, -9.836], [-15.216, 3.161, -9.766], [-12.984, 4.542, -9.686], [-2.127, 3.088, -9.684], [-6.54, 3.166, -9.596], [-4.297, 4.517, -9.523], [-8.718, 4.582, -9.532], [-15.124, 1.568, -7.61], [-10.865, 1.577, -7.589], [-2.109, 1.529, -7.55], [-17.239, 6.101, -7.57], [-6.499, 1.499, -7.554], [-12.98, 6.111, -7.559], [-4.289, 0.059, -7.501], [-8.729, 0.078, -7.48], [-10.797, 3.054, -5.399], [-12.957, 4.581, -5.399], [-6.478, 3.054, -5.399], [-8.638, 4.581, -5.399], [-2.16, 3.054, -5.399], [-4.319, 4.581, -5.399], [-15.116, 3.054, -5.399], [0.0, 4.581, -5.399], [-8.638, 0.0, -3.239], [-10.797, 1.527, -3.239], [-4.319, 0.0, -3.239], [-6.478, 1.527, -3.239], [0.0, 0.0, -3.239], [-2.16, 1.527, -3.239], [-12.957, 0.0, -3.239], [-15.116, 1.527, -3.239], [-6.478, 3.054, -1.08], [-8.638, 4.581, -1.08], [-2.16, 3.054, -1.08], [-4.319, 4.581, -1.08], [-15.116, 3.054, -1.08], [0.0, 4.581, -1.08], [-10.797, 3.054, -1.08], [-12.957, 4.581, -1.08], [-4.319, 0.0, 1.08], [-6.478, 1.527, 1.08], [0.0, 0.0, 1.08], [-2.16, 1.527, 1.08], [-12.957, 0.0, 1.08], [-15.116, 1.527, 1.08], [-8.638, 0.0, 1.08], [-10.797, 1.527, 1.08], [-2.16, 3.054, 3.239], [-4.319, 4.581, 3.239], [-15.116, 3.054, 3.239], [0.0, 4.581, 3.239], [-10.797, 3.054, 3.239], [-12.957, 4.581, 3.239], [-6.478, 3.054, 3.239], [-8.638, 4.581, 3.239], [0.0, 0.0, 5.399], [-2.16, 1.527, 5.399], [-12.957, 0.0, 5.399], [-15.116, 1.527, 5.399], [-8.638, 0.0, 5.399], [-10.797, 1.527, 5.399], [-4.319, 0.0, 5.399], [-6.478, 1.527, 5.399], [-15.165, 3.16, 7.465], [-10.784, 3.112, 7.488], [-6.391, 3.08, 7.528], [-8.588, 4.541, 7.504], [-0.094, 4.56, 7.552], [-2.223, 2.988, 7.612], [-12.952, 4.601, 7.583], [-4.292, 4.656, 7.664], [-15.203, 1.472, 9.444], [-12.952, 0.199, 9.61], [-8.641, 0.036, 9.56], [-10.717, 1.58, 9.587], [-6.524, 1.562, 9.668], [-0.001, 6.038, 9.736], [-2.156, 1.472, 9.818], [-4.388, 0.045, 9.939], [-6.732, 3.058, 11.794], [-15.332, 2.498, 11.806], [-10.215, 2.743, 11.909], [-8.71, 4.936, 11.883], [-2.102, 3.048, 11.926], [-17.033, 4.495, 11.891], [-4.431, 4.396, 11.966], [-12.779, 3.475, 12.094], [-13.04, 5.855, 12.33], [-6.106, 0.645, 14.206], [-8.612, 5.424, 14.294], [-16.674, 4.512, 14.326], [-4.923, 4.368, 14.341], [-3.894, 1.745, 14.287], [-7.283, 3.0, 14.326], [-15.532, 1.833, 14.328], [-9.72, 1.899, 14.325], [-14.268, 5.575, 14.404], [-11.914, 0.499, 14.429], [-12.967, 3.144, 14.436], [-1.59, 2.991, 14.436], [-2.663, 5.593, 14.47], [-6.736, 4.893, 15.627], [-14.845, 3.72, 15.616], [-7.888, 1.193, 15.622], [-13.688, 1.287, 15.704], [-10.194, 0.036, 15.766], [-15.979, 0.04, 15.777], [-9.015, 3.63, 15.743], [-5.588, 2.47, 15.816], [-3.323, 3.688, 15.809], [-17.136, 2.54, 15.79], [-4.47, 0.011, 15.891], [-1.024, 4.908, 15.848], [-2.189, 1.272, 15.868], [-11.373, 2.422, 15.841], [-12.564, 4.935, 15.86], [-10.769, 4.284, 17.065], [-0.419, 0.665, 17.103], [-8.472, 5.475, 17.08], [-7.344, 3.064, 17.098], [-6.232, 0.633, 17.112], [-15.408, 1.885, 17.109], [-9.601, 1.808, 17.102], [-16.535, 4.3, 17.135], [-14.282, 5.546, 17.127], [-5.069, 4.298, 17.163], [-13.128, 3.094, 17.129], [-11.942, 0.648, 17.137], [-1.577, 3.122, 17.177], [-3.881, 1.86, 17.18], [-2.731, 5.517, 17.19], [-16.558, 4.308, 19.487], [-15.412, 1.867, 19.468], [-14.266, 5.53, 19.472], [-1.592, 3.096, 19.511], [-0.436, 0.648, 19.472], [-5.038, 4.302, 19.501], [-3.886, 1.866, 19.508], [-2.735, 5.528, 19.517], [-7.336, 3.076, 19.463], [-6.191, 0.631, 19.472], [-10.788, 4.291, 19.428], [-9.633, 1.839, 19.452], [-8.478, 5.506, 19.451], [-13.112, 3.084, 19.464], [-11.95, 0.635, 19.463], [-17.138, 2.482, 20.892], [-15.979, 0.03, 20.887], [-14.826, 3.688, 20.896], [-2.168, 1.263, 20.903], [-1.014, 4.928, 20.914], [-5.612, 2.466, 20.88], [-4.464, 0.028, 20.896], [-3.318, 3.699, 20.927], [-7.912, 1.237, 20.871], [-6.764, 4.905, 20.899], [-11.375, 2.464, 20.855], [-10.219, 0.019, 20.854], [-9.07, 3.68, 20.863], [-13.672, 1.245, 20.866], [-12.524, 4.911, 20.846], [-16.551, 4.31, 22.308], [-15.39, 1.852, 22.271], [-14.231, 5.515, 22.286], [-1.59, 3.098, 22.317], [-0.437, 0.655, 22.286], [-5.044, 4.3, 22.328], [-3.897, 1.867, 22.334], [-2.749, 5.541, 22.333], [-7.339, 3.066, 22.268], [-6.184, 0.63, 22.295], [-10.81, 4.305, 22.263], [-9.658, 1.849, 22.254], [-8.504, 5.521, 22.276], [-13.088, 3.064, 22.289], [-11.947, 0.632, 22.289]]}}, {"contact_face": "(001)", "contact_strains_percent": [1.8, -4.0], "area_angstrom2": 105.5, "formula": "As49Fe48In48Si85", "electron_barrier_eV": -0.51, "hole_barrier_eV": 0.76, "interface_energy_J_per_m2": 1.73, "rough_electron_barriers_at_the_semiconductors_upper_and_lower_faces_from_the_field_in_its_middle_eV": [-0.6, -0.42], "k_mesh": [4, 2, 1], "largest_force_eV_per_angstrom": 0.061, "relaxation_settled": true, "thickest_mixed_layer_angstrom": 0.0, "contact_atoms": 133, "contact_atoms_over_3.6_angstrom_from_the_semiconductors": 104, "structure_from_the_learned_potential": {"lattice_angstrom": [[-8.638, 0.0, 0.0], [-4.319, -12.216, 0.0], [-0.251, 0.156, 41.662]], "species": ["Si", "Si", "Si", "Si", "Si", "Si", "Si", "Si", "Si", "Si", "Si", "Si", "Si", "Si", "Si", "Fe", "Fe", "Fe", "Fe", "Fe", "Fe", "Fe", "Fe", "Fe", "Fe", "Fe", "Fe", "Fe", "Fe", "Fe", "Si", "Si", "Si", "Si", "Si", "Si", "Si", "Si", "Si", "Si", "Si", "Si", "Si", "Fe", "In", "As", "As", "As", "In", "As", "As", "In", "In", "As", "In", "As", "In", "In", "As", "In", "As", "In", "As", "As", "As", "As", "In", "In", "In", "In", "As", "In", "As", "In", "As", "In", "As", "In", "As", "In", "As", "In", "As", "In", "As", "In", "As", "In", "As", "In", "As", "In", "As", "In", "As", "In", "As", "In", "As", "In", "As", "In", "As", "In", "As", "In", "As", "In", "As", "In", "As", "In", "As", "In", "As", "In", "As", "In", "In", "In", "As", "As", "As", "As", "In", "As", "In", "As", "As", "In", "In", "As", "In", "In", "In", "As", "In", "As", "As", "As", "In", "Fe", "Fe", "Si", "Si", "Si", "Si", "Si", "Si", "Si", "Si", "Si", "Si", "Si", "Si", "Fe", "Fe", "Fe", "Fe", "Fe", "Fe", "Fe", "Fe", "Fe", "Fe", "Fe", "Fe", "Fe", "Fe", "Fe", "Si", "Si", "Si", "Si", "Si", "Si", "Si", "Si", "Si", "Si", "Si", "Si", "Si", "Si", "Si", "Si", "Si", "Si", "Si", "Si", "Si", "Si", "Si", "Si", "Si", "Si", "Si", "Si", "Si", "Si", "Fe", "Fe", "Fe", "Fe", "Fe", "Fe", "Fe", "Fe", "Fe", "Fe", "Fe", "Fe", "Fe", "Fe", "Fe", "Si", "Si", "Si", "Si", "Si", "Si", "Si", "Si", "Si", "Si", "Si", "Si", "Si", "Si", "Si"], "cartesian_positions_angstrom": [[-10.121, -8.594, -17.219], [-9.225, -11.036, -17.204], [-8.339, -5.295, -17.184], [-4.079, -9.377, -17.192], [-9.274, -2.898, -17.176], [-6.663, -10.204, -17.184], [-1.54, -0.48, -17.174], [-11.856, -11.855, -17.161], [-7.479, -7.758, -17.167], [-6.635, -2.089, -17.127], [-3.243, -3.694, -17.124], [-4.942, -6.961, -17.128], [-2.403, -6.158, -17.122], [-4.092, -1.297, -17.111], [-5.792, -4.498, -17.1], [-9.231, -6.953, -15.995], [-10.975, -10.212, -15.97], [-8.422, -1.288, -15.946], [-10.115, -4.501, -15.91], [-4.984, -11.023, -15.913], [-8.361, -9.396, -15.878], [-5.77, -0.449, -15.845], [-4.124, -5.311, -15.795], [-7.528, -11.857, -15.81], [-3.223, -7.809, -15.775], [-7.512, -3.692, -15.731], [-5.769, -8.587, -15.72], [-6.658, -6.136, -15.705], [-2.382, -2.091, -15.679], [-4.938, -2.889, -15.523], [-8.568, -5.399, -14.496], [-9.419, -10.968, -14.504], [-10.124, -8.472, -14.485], [-1.371, -0.417, -14.458], [-3.95, -9.626, -14.434], [-7.565, -7.754, -14.39], [-6.688, -10.212, -14.37], [-6.767, -1.876, -14.347], [-9.246, -2.877, -14.336], [-4.78, -6.977, -14.33], [-3.066, -3.899, -14.311], [-4.067, -1.188, -14.277], [-5.918, -4.475, -14.228], [-8.534, -9.4, -13.232], [-8.34, -0.791, -12.345], [-3.824, -10.317, -12.154], [-2.518, -4.56, -12.008], [-6.805, -10.537, -11.958], [-8.752, -5.946, -11.939], [-6.366, -4.648, -11.87], [-10.021, -10.505, -11.82], [-4.416, -6.434, -11.797], [-4.113, -0.487, -11.764], [-8.652, -1.614, -9.816], [-2.159, -3.162, -9.763], [-8.633, -7.454, -9.748], [-6.468, -3.071, -9.724], [-6.524, -9.07, -9.735], [-4.267, -7.731, -9.58], [-10.666, -9.131, -9.596], [-4.279, -1.653, -9.499], [-0.034, -0.041, -7.616], [-6.483, -10.667, -7.61], [-6.458, -4.581, -7.563], [-2.14, -4.598, -7.56], [-10.816, -10.735, -7.533], [-4.308, -6.088, -7.516], [-8.614, -6.07, -7.511], [-8.625, -12.168, -7.483], [-6.478, -3.054, -5.399], [-8.638, -7.635, -5.399], [-2.16, -3.054, -5.399], [-4.319, -7.635, -5.399], [-6.478, -9.162, -5.399], [-4.319, -1.527, -5.399], [-10.797, -9.162, -5.399], [-8.638, -1.527, -5.399], [-4.319, 0.0, -3.239], [-6.478, -4.581, -3.239], [0.0, 0.0, -3.239], [-2.16, -4.581, -3.239], [-4.319, -6.108, -3.239], [-6.478, -10.689, -3.239], [-8.638, -6.108, -3.239], [-10.797, -10.689, -3.239], [-6.478, -9.162, -1.08], [-4.319, -1.527, -1.08], [-10.797, -9.162, -1.08], [-8.638, -1.527, -1.08], [-2.16, -3.054, -1.08], [-4.319, -7.635, -1.08], [-6.478, -3.054, -1.08], [-8.638, -7.635, -1.08], [-4.319, -6.108, 1.08], [-6.478, -10.689, 1.08], [-8.638, -6.108, 1.08], [-10.797, -10.689, 1.08], [-8.638, 0.0, 1.08], [-2.16, -4.581, 1.08], [-4.319, 0.0, 1.08], [-6.478, -4.581, 1.08], [-2.16, -3.054, 3.239], [-4.319, -7.635, 3.239], [-6.478, -3.054, 3.239], [-8.638, -7.635, 3.239], [-10.797, -9.162, 3.239], [-8.638, -1.527, 3.239], [-6.478, -9.162, 3.239], [-4.319, -1.527, 3.239], [-8.638, 0.0, 5.399], [-2.16, -4.581, 5.399], [-4.319, 0.0, 5.399], [-6.478, -4.581, 5.399], [-8.638, -6.108, 5.399], [-10.797, -10.689, 5.399], [-4.319, -6.108, 5.399], [-6.478, -10.689, 5.399], [-6.481, -9.049, 7.431], [-10.841, -9.101, 7.488], [-6.462, -3.064, 7.525], [-4.301, -1.575, 7.571], [-8.634, -1.582, 7.586], [-8.662, -7.604, 7.588], [-4.325, -7.567, 7.605], [-2.147, -3.124, 7.616], [-6.456, -10.711, 9.446], [-8.67, -12.072, 9.54], [-10.914, -10.678, 9.626], [-6.376, -4.573, 9.691], [-8.565, -6.025, 9.712], [-0.079, -0.079, 9.736], [-2.139, -4.625, 9.86], [-4.273, -6.189, 9.87], [-6.55, -9.452, 11.665], [-6.479, -2.997, 11.779], [-8.453, -7.659, 11.782], [-10.514, -9.413, 11.87], [-4.42, -7.846, 12.03], [-0.668, -1.153, 12.115], [-4.791, -0.345, 12.174], [-1.612, -3.689, 12.307], [-7.065, -0.597, 12.514], [-9.673, -10.977, 13.921], [-6.051, -4.268, 14.112], [-7.092, -10.155, 14.126], [-7.932, -7.545, 14.123], [-4.996, -6.797, 14.185], [-1.607, -0.445, 14.288], [-8.789, -5.027, 14.273], [-11.979, -11.649, 14.292], [-3.374, -3.548, 14.305], [-4.31, -9.204, 14.314], [-4.324, -1.028, 14.334], [-7.053, -1.827, 14.359], [-10.382, -8.522, 14.394], [-6.908, -5.987, 15.394], [-5.199, -10.872, 15.528], [-5.187, -2.696, 15.621], [-6.081, -8.422, 15.607], [-8.634, -9.255, 15.634], [-4.372, -5.156, 15.636], [-7.778, -11.655, 15.699], [-9.482, -6.792, 15.683], [-2.625, -1.882, 15.736], [-7.735, -3.529, 15.73], [-3.469, -7.629, 15.742], [-1.745, -4.337, 15.756], [-11.244, -10.075, 15.808], [-6.028, -0.262, 15.838], [-8.639, -1.057, 15.859], [-6.054, -4.367, 16.975], [-7.774, -7.58, 16.969], [-2.607, -5.964, 16.968], [-5.227, -6.789, 16.976], [-6.896, -10.03, 16.999], [-8.618, -5.164, 16.994], [-9.518, -2.731, 17.012], [-4.368, -9.245, 17.02], [-3.495, -3.543, 17.024], [-9.463, -10.834, 17.038], [-1.75, -0.241, 17.056], [-10.343, -8.402, 17.047], [-4.309, -1.098, 17.07], [-6.888, -1.917, 17.089], [-12.105, -11.677, 17.105], [-1.737, -0.28, 19.39], [-12.105, -11.688, 19.415], [-9.494, -10.868, 19.376], [-6.91, -10.054, 19.358], [-3.476, -3.548, 19.374], [-9.515, -2.736, 19.366], [-6.906, -1.919, 19.404], [-4.323, -1.105, 19.397], [-5.198, -6.792, 19.34], [-2.6, -5.978, 19.337], [-8.635, -5.169, 19.355], [-6.047, -4.358, 19.35], [-4.34, -9.246, 19.364], [-10.361, -8.421, 19.374], [-7.772, -7.604, 19.34], [-8.65, -1.104, 20.779], [-6.046, -0.286, 20.785], [-7.776, -11.683, 20.767], [-5.192, -10.868, 20.781], [-1.739, -4.361, 20.771], [-7.773, -3.545, 20.762], [-5.189, -2.734, 20.791], [-2.607, -1.921, 20.772], [-3.464, -7.604, 20.738], [-9.501, -6.79, 20.757], [-6.909, -5.98, 20.753], [-4.332, -5.173, 20.765], [-11.232, -10.053, 20.759], [-8.631, -9.232, 20.756], [-6.05, -8.418, 20.742], [-1.753, -0.291, 22.156], [-12.099, -11.685, 22.165], [-9.493, -10.864, 22.138], [-6.912, -10.042, 22.145], [-3.472, -3.544, 22.177], [-9.513, -2.736, 22.152], [-6.91, -1.922, 22.177], [-4.325, -1.104, 22.182], [-5.194, -6.795, 22.164], [-2.616, -5.985, 22.174], [-8.627, -5.163, 22.146], [-6.051, -4.359, 22.185], [-4.327, -9.222, 22.137], [-10.371, -8.417, 22.124], [-7.76, -7.601, 22.147]]}, "structure_relaxed_in_r2scan": {"lattice_angstrom": [[-8.638, 0.0, 0.0], [-4.319, -12.216, 0.0], [-0.245, 0.172, 41.724]], "species": ["Si", "Si", "Si", "Si", "Si", "Si", "Si", "Si", "Si", "Si", "Si", "Si", "Si", "Si", "Si", "Fe", "Fe", "Fe", "Fe", "Fe", "Fe", "Fe", "Fe", "Fe", "Fe", "Fe", "Fe", "Fe", "Fe", "Fe", "Si", "Si", "Si", "Si", "Si", "Si", "Si", "Si", "Si", "Si", "Si", "Si", "Si", "Fe", "In", "As", "As", "As", "In", "As", "As", "In", "In", "As", "In", "As", "In", "In", "As", "In", "As", "In", "As", "As", "As", "As", "In", "In", "In", "In", "As", "In", "As", "In", "As", "In", "As", "In", "As", "In", "As", "In", "As", "In", "As", "In", "As", "In", "As", "In", "As", "In", "As", "In", "As", "In", "As", "In", "As", "In", "As", "In", "As", "In", "As", "In", "As", "In", "As", "In", "As", "In", "As", "In", "As", "In", "As", "In", "In", "In", "As", "As", "As", "As", "In", "As", "In", "As", "As", "In", "In", "As", "In", "In", "In", "As", "In", "As", "As", "As", "In", "Fe", "Fe", "Si", "Si", "Si", "Si", "Si", "Si", "Si", "Si", "Si", "Si", "Si", "Si", "Fe", "Fe", "Fe", "Fe", "Fe", "Fe", "Fe", "Fe", "Fe", "Fe", "Fe", "Fe", "Fe", "Fe", "Fe", "Si", "Si", "Si", "Si", "Si", "Si", "Si", "Si", "Si", "Si", "Si", "Si", "Si", "Si", "Si", "Si", "Si", "Si", "Si", "Si", "Si", "Si", "Si", "Si", "Si", "Si", "Si", "Si", "Si", "Si", "Fe", "Fe", "Fe", "Fe", "Fe", "Fe", "Fe", "Fe", "Fe", "Fe", "Fe", "Fe", "Fe", "Fe", "Fe", "Si", "Si", "Si", "Si", "Si", "Si", "Si", "Si", "Si", "Si", "Si", "Si", "Si", "Si", "Si"], "cartesian_positions_angstrom": [[-10.142, -8.604, -17.227], [-9.227, -11.036, -17.213], [-8.338, -5.29, -17.204], [-4.079, -9.372, -17.2], [-9.295, -2.9, -17.185], [-6.662, -10.202, -17.195], [-1.553, -0.476, -17.202], [-11.857, -11.85, -17.18], [-7.491, -7.759, -17.191], [-6.653, -2.086, -17.141], [-3.255, -3.702, -17.132], [-4.949, -6.958, -17.137], [-2.416, -6.152, -17.141], [-4.113, -1.292, -17.129], [-5.805, -4.495, -17.113], [-9.24, -6.952, -16.022], [-10.975, -10.219, -15.948], [-8.442, -1.275, -15.965], [-10.116, -4.515, -15.899], [-4.987, -11.031, -15.94], [-8.374, -9.392, -15.903], [-5.772, -0.441, -15.849], [-4.143, -5.31, -15.789], [-7.523, -11.85, -15.81], [-3.227, -7.811, -15.803], [-7.546, -3.692, -15.73], [-5.779, -8.598, -15.73], [-6.676, -6.142, -15.722], [-2.393, -2.096, -15.724], [-4.966, -2.885, -15.548], [-8.557, -5.42, -14.498], [-9.384, -10.958, -14.506], [-10.131, -8.442, -14.487], [-1.399, -0.419, -14.462], [-3.98, -9.603, -14.451], [-7.564, -7.757, -14.398], [-6.73, -10.194, -14.372], [-6.794, -1.864, -14.368], [-9.264, -2.85, -14.345], [-4.797, -6.995, -14.334], [-3.083, -3.873, -14.334], [-4.075, -1.201, -14.3], [-5.921, -4.492, -14.26], [-8.564, -9.35, -13.209], [-8.379, -0.858, -12.377], [-3.855, -10.362, -12.178], [-2.493, -4.553, -12.019], [-6.829, -10.532, -11.974], [-8.742, -5.996, -11.966], [-6.377, -4.65, -11.872], [-10.057, -10.509, -11.839], [-4.416, -6.423, -11.818], [-4.133, -0.456, -11.791], [-8.658, -1.591, -9.814], [-2.159, -3.158, -9.762], [-8.603, -7.445, -9.734], [-6.473, -3.061, -9.733], [-6.501, -9.076, -9.772], [-4.239, -7.744, -9.603], [-10.62, -9.131, -9.622], [-4.281, -1.648, -9.52], [-0.026, -0.032, -7.627], [-6.475, -10.653, -7.608], [-6.45, -4.573, -7.556], [-2.143, -4.597, -7.545], [-10.803, -10.723, -7.534], [-4.305, -6.101, -7.545], [-8.607, -6.059, -7.511], [-8.614, -12.176, -7.511], [-6.478, -3.054, -5.399], [-8.638, -7.635, -5.399], [-2.16, -3.054, -5.399], [-4.319, -7.635, -5.399], [-6.478, -9.162, -5.399], [-4.319, -1.527, -5.399], [-10.797, -9.162, -5.399], [-8.638, -1.527, -5.399], [-4.319, 0.0, -3.239], [-6.478, -4.581, -3.239], [0.0, 0.0, -3.239], [-2.16, -4.581, -3.239], [-4.319, -6.108, -3.239], [-6.478, -10.689, -3.239], [-8.638, -6.108, -3.239], [-10.797, -10.689, -3.239], [-6.478, -9.162, -1.08], [-4.319, -1.527, -1.08], [-10.797, -9.162, -1.08], [-8.638, -1.527, -1.08], [-2.16, -3.054, -1.08], [-4.319, -7.635, -1.08], [-6.478, -3.054, -1.08], [-8.638, -7.635, -1.08], [-4.319, -6.108, 1.08], [-6.478, -10.689, 1.08], [-8.638, -6.108, 1.08], [-10.797, -10.689, 1.08], [-8.638, 0.0, 1.08], [-2.16, -4.581, 1.08], [-4.319, 0.0, 1.08], [-6.478, -4.581, 1.08], [-2.16, -3.054, 3.239], [-4.319, -7.635, 3.239], [-6.478, -3.054, 3.239], [-8.638, -7.635, 3.239], [-10.797, -9.162, 3.239], [-8.638, -1.527, 3.239], [-6.478, -9.162, 3.239], [-4.319, -1.527, 3.239], [-8.638, 0.0, 5.399], [-2.16, -4.581, 5.399], [-4.319, 0.0, 5.399], [-6.478, -4.581, 5.399], [-8.638, -6.108, 5.399], [-10.797, -10.689, 5.399], [-4.319, -6.108, 5.399], [-6.478, -10.689, 5.399], [-6.47, -9.081, 7.47], [-10.817, -9.11, 7.5], [-6.444, -3.06, 7.53], [-4.284, -1.564, 7.558], [-8.621, -1.577, 7.57], [-8.642, -7.605, 7.578], [-4.312, -7.59, 7.57], [-2.133, -3.125, 7.627], [-6.429, -10.743, 9.469], [-8.654, -12.099, 9.574], [-10.9, -10.679, 9.609], [-6.338, -4.574, 9.675], [-8.54, -5.997, 9.687], [-0.038, -0.13, 9.777], [-2.128, -4.609, 9.869], [-4.249, -6.215, 9.833], [-6.54, -9.441, 11.68], [-6.508, -3.047, 11.8], [-8.418, -7.599, 11.789], [-10.389, -9.413, 11.837], [-4.393, -7.845, 12.089], [-0.688, -1.152, 12.166], [-4.814, -0.336, 12.172], [-1.622, -3.701, 12.367], [-7.086, -0.662, 12.54], [-9.72, -10.917, 13.912], [-6.053, -4.277, 14.141], [-7.121, -10.155, 14.126], [-7.916, -7.565, 14.173], [-5.024, -6.781, 14.216], [-1.688, -0.411, 14.296], [-8.742, -4.999, 14.276], [-11.963, -11.637, 14.273], [-3.418, -3.56, 14.318], [-4.294, -9.203, 14.343], [-4.344, -1.007, 14.344], [-7.007, -1.847, 14.367], [-10.375, -8.548, 14.406], [-6.916, -5.977, 15.417], [-5.194, -10.865, 15.513], [-5.185, -2.695, 15.628], [-6.088, -8.414, 15.612], [-8.644, -9.26, 15.669], [-4.388, -5.156, 15.678], [-7.788, -11.646, 15.719], [-9.486, -6.786, 15.661], [-2.639, -1.884, 15.737], [-7.735, -3.519, 15.754], [-3.485, -7.63, 15.733], [-1.75, -4.342, 15.748], [-11.243, -10.074, 15.847], [-6.033, -0.248, 15.843], [-8.645, -1.068, 15.812], [-6.063, -4.365, 17.006], [-7.798, -7.58, 16.981], [-2.613, -5.961, 16.977], [-5.232, -6.798, 17.004], [-6.882, -10.029, 17.015], [-8.622, -5.166, 17.012], [-9.531, -2.734, 17.015], [-4.359, -9.238, 17.038], [-3.499, -3.54, 17.041], [-9.477, -10.84, 17.086], [-1.752, -0.24, 17.049], [-10.349, -8.391, 17.059], [-4.307, -1.097, 17.078], [-6.884, -1.897, 17.092], [-12.139, -11.692, 17.1], [-1.742, -0.273, 19.399], [-12.119, -11.681, 19.422], [-9.502, -10.86, 19.408], [-6.914, -10.041, 19.382], [-3.478, -3.536, 19.392], [-9.521, -2.724, 19.379], [-6.916, -1.905, 19.415], [-4.328, -1.097, 19.412], [-5.203, -6.782, 19.367], [-2.6, -5.965, 19.355], [-8.645, -5.16, 19.376], [-6.056, -4.346, 19.377], [-4.34, -9.235, 19.388], [-10.368, -8.405, 19.393], [-7.782, -7.595, 19.364], [-8.66, -1.095, 20.811], [-6.056, -0.277, 20.807], [-7.781, -11.673, 20.79], [-5.196, -10.858, 20.815], [-1.745, -4.35, 20.802], [-7.782, -3.533, 20.781], [-5.198, -2.723, 20.819], [-2.616, -1.912, 20.799], [-3.467, -7.593, 20.773], [-9.508, -6.78, 20.788], [-6.918, -5.971, 20.789], [-4.337, -5.162, 20.784], [-11.24, -10.042, 20.78], [-8.641, -9.223, 20.796], [-6.054, -8.409, 20.772], [-1.761, -0.282, 22.193], [-12.1, -11.676, 22.205], [-9.503, -10.858, 22.184], [-6.917, -10.035, 22.189], [-3.48, -3.538, 22.218], [-9.517, -2.728, 22.194], [-6.92, -1.915, 22.219], [-4.333, -1.094, 22.22], [-5.2, -6.783, 22.206], [-2.619, -5.973, 22.214], [-8.636, -5.152, 22.185], [-6.054, -4.35, 22.223], [-4.328, -9.214, 22.185], [-10.379, -8.412, 22.172], [-7.769, -7.595, 22.187]]}}, {"contact_face": "(001)", "contact_strains_percent": [6.9, -2.1], "area_angstrom2": 105.5, "formula": "As55Fe56In53Si84", "electron_barrier_eV": -0.47, "hole_barrier_eV": 0.72, "interface_energy_J_per_m2": 2.06, "rough_electron_barriers_at_the_semiconductors_upper_and_lower_faces_from_the_field_in_its_middle_eV": [-0.39, -0.56], "k_mesh": [4, 2, 1], "largest_force_eV_per_angstrom": 0.07, "relaxation_settled": true, "thickest_mixed_layer_angstrom": 0.0, "contact_atoms": 140, "contact_atoms_over_3.6_angstrom_from_the_semiconductors": 92, "structure_from_the_learned_potential": {"lattice_angstrom": [[4.319, 6.108, 0.0], [-12.957, 6.108, 0.0], [-1.134, -1.158, 44.996]], "species": ["Si", "Si", "Si", "Si", "Si", "Si", "Si", "Si", "Si", "Si", "Si", "Si", "Si", "Si", "Fe", "Fe", "Fe", "Fe", "Fe", "Fe", "Fe", "Fe", "Fe", "Fe", "Fe", "Fe", "Fe", "Fe", "As", "As", "As", "As", "As", "As", "In", "In", "In", "In", "In", "In", "As", "As", "In", "As", "In", "As", "As", "As", "In", "As", "In", "In", "As", "In", "As", "In", "As", "As", "In", "In", "In", "As", "In", "As", "In", "As", "In", "As", "In", "As", "In", "As", "In", "As", "In", "As", "In", "As", "In", "As", "In", "As", "In", "As", "In", "As", "In", "As", "In", "As", "In", "As", "In", "As", "In", "As", "In", "As", "In", "As", "In", "As", "In", "As", "In", "As", "In", "As", "In", "As", "As", "In", "In", "In", "In", "As", "As", "As", "As", "In", "In", "As", "As", "As", "In", "In", "In", "In", "In", "In", "In", "As", "As", "As", "As", "As", "Fe", "Fe", "Fe", "Fe", "Fe", "Fe", "Fe", "Fe", "Fe", "Fe", "Fe", "Fe", "Fe", "Fe", "Si", "Si", "Si", "Si", "Si", "Si", "Si", "Si", "Si", "Si", "Si", "Si", "Si", "Si", "Si", "Si", "Si", "Si", "Si", "Si", "Si", "Si", "Si", "Si", "Si", "Si", "Si", "Si", "Fe", "Fe", "Fe", "Fe", "Fe", "Fe", "Fe", "Fe", "Fe", "Fe", "Fe", "Fe", "Fe", "Fe", "Si", "Si", "Si", "Si", "Si", "Si", "Si", "Si", "Si", "Si", "Si", "Si", "Si", "Si", "Si", "Si", "Si", "Si", "Si", "Si", "Si", "Si", "Si", "Si", "Si", "Si", "Si", "Si", "Fe", "Fe", "Fe", "Fe", "Fe", "Fe", "Fe", "Fe", "Fe", "Fe", "Fe", "Fe", "Fe", "Fe", "Si", "Si", "Si", "Si", "Si", "Si", "Si", "Si", "Si", "Si", "Si", "Si", "Si", "Si"], "cartesian_positions_angstrom": [[-8.919, 10.106, -17.453], [0.649, 6.12, -17.368], [-4.954, 5.232, -17.358], [-11.162, 6.987, -17.376], [-8.272, 7.426, -17.359], [3.367, 6.533, -17.36], [-7.663, 4.813, -17.328], [-4.309, 2.638, -17.318], [-1.601, 3.019, -17.318], [1.237, 3.507, -17.323], [-2.148, 5.682, -17.284], [-2.724, 8.348, -17.284], [-5.532, 7.883, -17.289], [-6.12, 10.502, -17.298], [-9.987, 8.575, -16.303], [-7.296, 9.011, -16.199], [-3.853, 6.756, -16.173], [-0.446, 4.576, -16.172], [-9.373, 5.944, -16.158], [0.102, 1.947, -16.121], [-7.939, 11.575, -16.11], [-0.974, 7.198, -16.068], [-3.277, 4.146, -16.043], [-4.399, 9.436, -15.999], [-6.577, 6.271, -15.996], [-2.642, 1.482, -15.982], [-5.926, 3.735, -15.957], [2.326, 5.049, -15.984], [-8.883, 9.818, -14.649], [0.492, 5.86, -14.574], [-0.765, 0.388, -14.566], [-4.768, 5.409, -14.54], [-4.287, 2.615, -14.517], [-8.067, 5.082, -14.497], [-10.798, 7.236, -14.365], [-2.844, 8.174, -14.239], [-6.027, 8.325, -14.186], [-1.393, 3.267, -14.166], [0.186, 6.447, -11.905], [-8.483, 5.934, -11.863], [-2.266, 7.462, -11.808], [-2.02, 1.978, -11.813], [-4.396, 5.883, -11.776], [-10.718, 7.374, -11.783], [-0.139, 0.151, -11.75], [-6.416, 7.574, -11.739], [0.111, 4.731, -9.823], [-8.697, 10.648, -9.772], [2.126, 3.032, -9.745], [-8.597, 4.5, -9.682], [-6.492, 9.205, -9.68], [-2.213, 9.007, -9.643], [-4.39, 4.444, -9.623], [-2.062, 3.249, -9.566], [-10.812, 7.622, -7.59], [-8.635, 12.188, -7.565], [-6.505, 7.648, -7.563], [-2.102, 1.559, -7.559], [-8.646, 6.109, -7.548], [0.074, 6.12, -7.545], [-4.374, 6.101, -7.535], [-2.158, 7.535, -7.502], [-6.478, 9.162, -5.399], [-8.638, 4.581, -5.399], [-6.478, 3.054, -5.399], [-4.319, 4.581, -5.399], [-10.797, 9.162, -5.399], [-8.638, 10.689, -5.399], [-2.16, 3.054, -5.399], [0.0, 4.581, -5.399], [-8.638, 6.108, -3.239], [-6.478, 7.635, -3.239], [-4.319, 6.108, -3.239], [-2.16, 7.635, -3.239], [-12.957, 6.108, -3.239], [-10.797, 7.635, -3.239], [0.0, 6.108, -3.239], [-2.16, 1.527, -3.239], [-6.478, 9.162, -1.08], [-8.638, 4.581, -1.08], [-6.478, 3.054, -1.08], [-4.319, 4.581, -1.08], [2.16, 3.054, -1.08], [-8.638, 10.689, -1.08], [-2.16, 3.054, -1.08], [0.0, 4.581, -1.08], [-8.638, 6.108, 1.08], [-6.478, 7.635, 1.08], [-4.319, 6.108, 1.08], [-2.16, 7.635, 1.08], [-12.957, 6.108, 1.08], [-10.797, 7.635, 1.08], [0.0, 6.108, 1.08], [-2.16, 1.527, 1.08], [-6.478, 9.162, 3.239], [-8.638, 4.581, 3.239], [-6.478, 3.054, 3.239], [-4.319, 4.581, 3.239], [-10.797, 9.162, 3.239], [-8.638, 10.689, 3.239], [-2.16, 3.054, 3.239], [0.0, 4.581, 3.239], [-8.638, 6.108, 5.399], [-6.478, 7.635, 5.399], [-4.319, 6.108, 5.399], [-2.16, 7.635, 5.399], [-12.957, 6.108, 5.399], [-10.797, 7.635, 5.399], [0.0, 6.108, 5.399], [-2.16, 1.527, 5.399], [-0.056, 4.379, 7.434], [-10.701, 9.271, 7.434], [-6.471, 9.264, 7.463], [-2.296, 2.974, 7.579], [-2.128, 9.119, 7.583], [-8.59, 4.588, 7.608], [-8.576, 10.82, 7.624], [-4.362, 4.604, 7.633], [-2.182, 7.351, 9.58], [-0.088, 5.76, 9.602], [-8.672, 6.292, 9.607], [-6.54, 7.831, 9.646], [-2.293, 1.284, 9.656], [-10.686, 7.953, 9.667], [0.15, 0.252, 9.733], [-4.563, 6.049, 9.894], [-1.349, 7.918, 12.003], [-6.799, 8.947, 12.021], [-10.002, 9.04, 12.027], [-6.028, 4.672, 12.105], [-2.718, 2.054, 12.105], [-9.06, 6.041, 12.375], [-0.483, 5.114, 12.393], [-8.052, 11.792, 12.391], [0.112, 2.376, 12.39], [-4.037, 7.111, 12.636], [-6.264, 10.916, 13.78], [-11.212, 7.342, 13.86], [-2.19, 6.071, 13.899], [1.142, 3.9, 13.882], [-8.449, 7.778, 13.904], [-1.481, 3.486, 13.907], [-0.894, 0.841, 13.93], [-4.36, 3.058, 13.958], [0.538, 6.51, 13.973], [-2.85, 8.721, 14.002], [-8.997, 10.436, 13.983], [-7.768, 5.194, 14.029], [-5.535, 8.232, 14.066], [-4.923, 5.683, 14.207], [2.256, 5.434, 15.111], [-1.129, 7.622, 15.154], [-7.308, 9.342, 15.14], [-3.208, 4.533, 15.162], [-2.635, 1.962, 15.147], [-10.114, 8.868, 15.143], [-4.543, 9.807, 15.192], [-9.512, 6.274, 15.183], [-6.724, 6.753, 15.196], [0.134, 2.375, 15.185], [-12.214, 5.84, 15.204], [-6.044, 4.077, 15.243], [-0.484, 4.993, 15.231], [-3.807, 7.22, 15.319], [-1.11, 7.6, 17.528], [-3.248, 4.54, 17.522], [-6.06, 4.094, 17.564], [-4.531, 9.788, 17.543], [-3.867, 7.174, 17.606], [-6.697, 6.73, 17.533], [-9.474, 6.285, 17.535], [-12.218, 5.85, 17.536], [-7.3, 9.347, 17.505], [-10.082, 8.896, 17.502], [0.121, 2.362, 17.529], [-2.649, 1.931, 17.507], [2.27, 5.414, 17.483], [-0.498, 4.98, 17.555], [-2.804, 8.69, 18.969], [-4.968, 5.634, 18.917], [-7.759, 5.199, 18.92], [-6.22, 10.867, 18.917], [-5.601, 8.254, 18.914], [-8.381, 7.816, 18.901], [-11.149, 7.377, 18.909], [-0.963, 0.831, 18.888], [-8.994, 10.428, 18.882], [1.2, 3.887, 18.901], [-1.569, 3.448, 18.914], [-4.339, 3.016, 18.91], [0.592, 6.509, 18.899], [-2.18, 6.069, 18.928], [-1.103, 7.605, 20.268], [-3.272, 4.544, 20.268], [-6.038, 4.12, 20.274], [-4.516, 9.778, 20.27], [-3.901, 7.157, 20.279], [-6.672, 6.726, 20.262], [-9.45, 6.29, 20.262], [-12.235, 5.848, 20.25], [-7.298, 9.338, 20.255], [-10.067, 8.908, 20.248], [0.113, 2.359, 20.255], [-2.654, 1.928, 20.256], [2.279, 5.42, 20.242], [-0.491, 4.982, 20.261], [-1.117, 7.587, 22.59], [-3.281, 4.534, 22.602], [-6.039, 4.108, 22.597], [-4.513, 9.77, 22.592], [-3.902, 7.143, 22.603], [-6.662, 6.72, 22.594], [-9.445, 6.282, 22.588], [-12.224, 5.846, 22.575], [-7.285, 9.333, 22.582], [-10.068, 8.888, 22.57], [0.102, 2.345, 22.582], [-2.662, 1.92, 22.585], [2.274, 5.408, 22.567], [-0.516, 4.963, 22.584], [-2.811, 8.677, 23.93], [-4.965, 5.626, 23.979], [-7.737, 5.188, 23.94], [-6.202, 10.858, 23.936], [-5.581, 8.24, 23.955], [-8.352, 7.806, 23.941], [-11.152, 7.367, 23.934], [-0.977, 0.825, 23.937], [-8.986, 10.425, 23.896], [1.185, 3.878, 23.913], [-1.592, 3.44, 23.959], [-4.358, 3.005, 23.955], [0.573, 6.496, 23.922], [-2.199, 6.06, 23.956], [-1.12, 7.588, 25.319], [-3.278, 4.534, 25.357], [-6.065, 4.088, 25.309], [-4.494, 9.767, 25.314], [-3.878, 7.169, 25.349], [-6.661, 6.719, 25.346], [-9.427, 6.27, 25.304], [-12.248, 5.833, 25.294], [-7.271, 9.338, 25.329], [-10.062, 8.913, 25.249], [0.104, 2.36, 25.323], [-2.687, 1.904, 25.328], [2.254, 5.403, 25.286], [-0.491, 4.976, 25.296]]}, "structure_relaxed_in_r2scan": {"lattice_angstrom": [[4.319, 6.108, 0.0], [-12.957, 6.108, 0.0], [-1.139, -1.146, 45.08]], "species": ["Si", "Si", "Si", "Si", "Si", "Si", "Si", "Si", "Si", "Si", "Si", "Si", "Si", "Si", "Fe", "Fe", "Fe", "Fe", "Fe", "Fe", "Fe", "Fe", "Fe", "Fe", "Fe", "Fe", "Fe", "Fe", "As", "As", "As", "As", "As", "As", "In", "In", "In", "In", "In", "In", "As", "As", "In", "As", "In", "As", "As", "As", "In", "As", "In", "In", "As", "In", "As", "In", "As", "As", "In", "In", "In", "As", "In", "As", "In", "As", "In", "As", "In", "As", "In", "As", "In", "As", "In", "As", "In", "As", "In", "As", "In", "As", "In", "As", "In", "As", "In", "As", "In", "As", "In", "As", "In", "As", "In", "As", "In", "As", "In", "As", "In", "As", "In", "As", "In", "As", "In", "As", "In", "As", "As", "In", "In", "In", "In", "As", "As", "As", "As", "In", "In", "As", "As", "As", "In", "In", "In", "In", "In", "In", "In", "As", "As", "As", "As", "As", "Fe", "Fe", "Fe", "Fe", "Fe", "Fe", "Fe", "Fe", "Fe", "Fe", "Fe", "Fe", "Fe", "Fe", "Si", "Si", "Si", "Si", "Si", "Si", "Si", "Si", "Si", "Si", "Si", "Si", "Si", "Si", "Si", "Si", "Si", "Si", "Si", "Si", "Si", "Si", "Si", "Si", "Si", "Si", "Si", "Si", "Fe", "Fe", "Fe", "Fe", "Fe", "Fe", "Fe", "Fe", "Fe", "Fe", "Fe", "Fe", "Fe", "Fe", "Si", "Si", "Si", "Si", "Si", "Si", "Si", "Si", "Si", "Si", "Si", "Si", "Si", "Si", "Si", "Si", "Si", "Si", "Si", "Si", "Si", "Si", "Si", "Si", "Si", "Si", "Si", "Si", "Fe", "Fe", "Fe", "Fe", "Fe", "Fe", "Fe", "Fe", "Fe", "Fe", "Fe", "Fe", "Fe", "Fe", "Si", "Si", "Si", "Si", "Si", "Si", "Si", "Si", "Si", "Si", "Si", "Si", "Si", "Si"], "cartesian_positions_angstrom": [[-8.911, 10.097, -17.455], [0.642, 6.108, -17.373], [-4.936, 5.237, -17.367], [-11.193, 7.003, -17.395], [-8.241, 7.427, -17.38], [3.396, 6.529, -17.375], [-7.68, 4.828, -17.329], [-4.295, 2.63, -17.333], [-1.614, 3.024, -17.341], [1.284, 3.503, -17.342], [-2.131, 5.671, -17.293], [-2.732, 8.354, -17.294], [-5.518, 7.875, -17.305], [-6.1, 10.495, -17.309], [-9.956, 8.545, -16.302], [-7.276, 9.002, -16.21], [-3.841, 6.768, -16.168], [-0.416, 4.54, -16.17], [-9.395, 5.98, -16.181], [0.11, 1.973, -16.143], [-7.916, 11.57, -16.119], [-0.982, 7.194, -16.074], [-3.264, 4.144, -16.048], [-4.399, 9.441, -15.996], [-6.569, 6.275, -15.982], [-2.636, 1.472, -15.999], [-5.891, 3.723, -15.993], [2.376, 5.046, -15.987], [-8.88, 9.803, -14.661], [0.509, 5.852, -14.591], [-0.73, 0.405, -14.584], [-4.778, 5.401, -14.55], [-4.266, 2.606, -14.518], [-8.126, 5.105, -14.512], [-10.825, 7.206, -14.38], [-2.831, 8.187, -14.246], [-6.006, 8.289, -14.193], [-1.412, 3.281, -14.158], [0.173, 6.47, -11.951], [-8.523, 5.952, -11.902], [-2.284, 7.461, -11.793], [-2.026, 1.981, -11.803], [-4.417, 5.861, -11.814], [-10.755, 7.396, -11.792], [-0.164, 0.112, -11.81], [-6.438, 7.566, -11.735], [0.105, 4.755, -9.835], [-8.698, 10.656, -9.763], [2.116, 3.034, -9.762], [-8.608, 4.52, -9.693], [-6.495, 9.206, -9.697], [-2.222, 9.017, -9.652], [-4.4, 4.464, -9.613], [-2.07, 3.267, -9.573], [-10.815, 7.634, -7.583], [-8.637, 12.189, -7.58], [-6.512, 7.66, -7.557], [-2.104, 1.57, -7.554], [-8.653, 6.108, -7.566], [0.071, 6.121, -7.564], [-4.382, 6.108, -7.547], [-2.163, 7.546, -7.498], [-6.478, 9.162, -5.399], [-8.638, 4.581, -5.399], [-6.478, 3.054, -5.399], [-4.319, 4.581, -5.399], [-10.797, 9.162, -5.399], [-8.638, 10.689, -5.399], [-2.16, 3.054, -5.399], [0.0, 4.581, -5.399], [-8.638, 6.108, -3.239], [-6.478, 7.635, -3.239], [-4.319, 6.108, -3.239], [-2.16, 7.635, -3.239], [-12.957, 6.108, -3.239], [-10.797, 7.635, -3.239], [0.0, 6.108, -3.239], [-2.16, 1.527, -3.239], [-6.478, 9.162, -1.08], [-8.638, 4.581, -1.08], [-6.478, 3.054, -1.08], [-4.319, 4.581, -1.08], [2.16, 3.054, -1.08], [-8.638, 10.689, -1.08], [-2.16, 3.054, -1.08], [0.0, 4.581, -1.08], [-8.638, 6.108, 1.08], [-6.478, 7.635, 1.08], [-4.319, 6.108, 1.08], [-2.16, 7.635, 1.08], [-12.957, 6.108, 1.08], [-10.797, 7.635, 1.08], [0.0, 6.108, 1.08], [-2.16, 1.527, 1.08], [-6.478, 9.162, 3.239], [-8.638, 4.581, 3.239], [-6.478, 3.054, 3.239], [-4.319, 4.581, 3.239], [-10.797, 9.162, 3.239], [-8.638, 10.689, 3.239], [-2.16, 3.054, 3.239], [0.0, 4.581, 3.239], [-8.638, 6.108, 5.399], [-6.478, 7.635, 5.399], [-4.319, 6.108, 5.399], [-2.16, 7.635, 5.399], [-12.957, 6.108, 5.399], [-10.797, 7.635, 5.399], [0.0, 6.108, 5.399], [-2.16, 1.527, 5.399], [-0.052, 4.393, 7.416], [-10.696, 9.284, 7.433], [-6.469, 9.262, 7.481], [-2.291, 2.984, 7.579], [-2.116, 9.108, 7.605], [-8.58, 4.589, 7.597], [-8.57, 10.836, 7.623], [-4.355, 4.61, 7.596], [-2.199, 7.328, 9.59], [-0.09, 5.73, 9.633], [-8.648, 6.292, 9.624], [-6.499, 7.818, 9.644], [-2.307, 1.289, 9.636], [-10.684, 7.944, 9.638], [0.139, 0.27, 9.757], [-4.567, 5.963, 9.932], [-1.348, 7.89, 12.015], [-6.825, 8.984, 11.99], [-10.013, 9.052, 12.0], [-6.035, 4.618, 12.06], [-2.725, 2.096, 12.089], [-9.012, 6.03, 12.352], [-0.472, 5.096, 12.371], [-8.032, 11.782, 12.385], [0.123, 2.366, 12.367], [-4.045, 7.126, 12.63], [-6.246, 10.914, 13.766], [-11.215, 7.341, 13.84], [-2.201, 6.073, 13.883], [1.153, 3.887, 13.855], [-8.452, 7.792, 13.874], [-1.479, 3.486, 13.882], [-0.911, 0.841, 13.905], [-4.383, 3.064, 13.948], [0.527, 6.533, 13.936], [-2.867, 8.742, 13.979], [-8.984, 10.416, 13.953], [-7.735, 5.143, 14.001], [-5.543, 8.236, 14.026], [-4.907, 5.648, 14.144], [2.254, 5.425, 15.087], [-1.157, 7.619, 15.146], [-7.3, 9.325, 15.123], [-3.204, 4.52, 15.154], [-2.654, 1.968, 15.126], [-10.125, 8.859, 15.13], [-4.576, 9.802, 15.187], [-9.45, 6.254, 15.16], [-6.707, 6.734, 15.158], [0.131, 2.368, 15.165], [-12.213, 5.835, 15.181], [-6.029, 4.068, 15.238], [-0.471, 4.994, 15.206], [-3.821, 7.211, 15.279], [-1.124, 7.6, 17.523], [-3.248, 4.539, 17.525], [-6.056, 4.1, 17.564], [-4.534, 9.787, 17.544], [-3.879, 7.17, 17.59], [-6.691, 6.731, 17.52], [-9.459, 6.286, 17.524], [-12.217, 5.854, 17.526], [-7.294, 9.345, 17.501], [-10.08, 8.901, 17.499], [0.116, 2.365, 17.521], [-2.652, 1.933, 17.502], [2.272, 5.417, 17.479], [-0.497, 4.98, 17.544], [-2.812, 8.692, 18.959], [-4.969, 5.634, 18.922], [-7.754, 5.2, 18.925], [-6.215, 10.867, 18.922], [-5.6, 8.25, 18.923], [-8.378, 7.818, 18.907], [-11.149, 7.379, 18.906], [-0.966, 0.834, 18.895], [-8.992, 10.433, 18.886], [1.196, 3.892, 18.905], [-1.575, 3.45, 18.921], [-4.35, 3.019, 18.917], [0.584, 6.514, 18.903], [-2.188, 6.07, 18.934], [-1.109, 7.603, 20.288], [-3.276, 4.541, 20.29], [-6.046, 4.116, 20.297], [-4.515, 9.779, 20.291], [-3.9, 7.158, 20.299], [-6.673, 6.725, 20.287], [-9.451, 6.291, 20.279], [-12.23, 5.848, 20.268], [-7.297, 9.34, 20.277], [-10.066, 8.91, 20.265], [0.116, 2.359, 20.271], [-2.658, 1.925, 20.277], [2.276, 5.419, 20.263], [-0.496, 4.983, 20.279], [-1.119, 7.597, 22.625], [-3.281, 4.545, 22.631], [-6.044, 4.114, 22.633], [-4.509, 9.777, 22.628], [-3.9, 7.156, 22.636], [-6.662, 6.728, 22.628], [-9.442, 6.29, 22.618], [-12.22, 5.853, 22.605], [-7.285, 9.346, 22.615], [-10.068, 8.899, 22.601], [0.108, 2.354, 22.609], [-2.663, 1.929, 22.617], [2.274, 5.419, 22.6], [-0.512, 4.974, 22.616], [-2.813, 8.686, 23.987], [-4.968, 5.637, 24.018], [-7.74, 5.2, 23.983], [-6.202, 10.87, 23.984], [-5.588, 8.254, 23.998], [-8.357, 7.819, 23.981], [-11.146, 7.375, 23.977], [-0.974, 0.836, 23.977], [-8.988, 10.434, 23.946], [1.188, 3.885, 23.954], [-1.588, 3.45, 23.999], [-4.357, 3.016, 23.995], [0.573, 6.504, 23.969], [-2.2, 6.068, 23.997], [-1.114, 7.592, 25.379], [-3.273, 4.538, 25.413], [-6.058, 4.098, 25.372], [-4.499, 9.781, 25.384], [-3.88, 7.171, 25.407], [-6.663, 6.725, 25.401], [-9.424, 6.282, 25.362], [-12.25, 5.847, 25.348], [-7.272, 9.343, 25.39], [-10.062, 8.918, 25.313], [0.112, 2.368, 25.374], [-2.684, 1.916, 25.38], [2.256, 5.409, 25.346], [-0.493, 4.982, 25.359]]}}, {"contact_face": "(100)", "contact_strains_percent": [2.6, -6.1], "area_angstrom2": 105.5, "formula": "As56Fe48In60Si80", "electron_barrier_eV": -0.3, "hole_barrier_eV": 0.55, "interface_energy_J_per_m2": 1.72, "k_mesh": [4, 4, 1], "largest_force_eV_per_angstrom": 0.073, "relaxation_settled": true, "thickest_mixed_layer_angstrom": 0.0, "contact_atoms": 128, "contact_atoms_over_3.6_angstrom_from_the_semiconductors": 82, "structure_from_the_learned_potential": {"lattice_angstrom": [[8.638, 6.108, 0.0], [-8.638, 6.108, 0.0], [-5.419, -0.748, 45.401]], "species": ["Fe", "Fe", "Fe", "Fe", "Fe", "Fe", "Fe", "Fe", "Si", "Si", "Si", "Si", "Si", "Si", "Si", "Si", "Si", "Si", "Si", "Si", "Si", "Si", "Si", "Si", "Fe", "Fe", "Fe", "Fe", "Fe", "Fe", "Fe", "Fe", "In", "In", "In", "As", "As", "In", "In", "As", "In", "As", "As", "In", "As", "As", "As", "In", "In", "In", "In", "As", "In", "As", "As", "As", "In", "In", "As", "In", "As", "As", "As", "In", "In", "In", "In", "As", "In", "As", "In", "As", "In", "As", "In", "As", "In", "As", "In", "As", "In", "As", "In", "As", "In", "As", "In", "As", "In", "As", "In", "As", "In", "As", "In", "As", "In", "As", "In", "As", "In", "As", "In", "As", "In", "As", "In", "As", "In", "As", "In", "As", "In", "As", "In", "In", "As", "In", "As", "As", "In", "As", "In", "In", "As", "As", "As", "In", "As", "In", "In", "In", "In", "As", "As", "As", "In", "As", "As", "In", "In", "As", "In", "As", "As", "In", "In", "In", "Fe", "Fe", "Fe", "Fe", "Fe", "Fe", "Fe", "Fe", "Si", "Si", "Si", "Si", "Si", "Si", "Si", "Si", "Si", "Si", "Si", "Si", "Si", "Si", "Si", "Si", "Fe", "Fe", "Fe", "Fe", "Fe", "Fe", "Fe", "Fe", "Si", "Si", "Si", "Si", "Si", "Si", "Si", "Si", "Si", "Si", "Si", "Si", "Si", "Si", "Si", "Si", "Fe", "Fe", "Fe", "Fe", "Fe", "Fe", "Fe", "Fe", "Si", "Si", "Si", "Si", "Si", "Si", "Si", "Si", "Si", "Si", "Si", "Si", "Si", "Si", "Si", "Si", "Fe", "Fe", "Fe", "Fe", "Fe", "Fe", "Fe", "Fe", "Si", "Si", "Si", "Si", "Si", "Si", "Si", "Si", "Si", "Si", "Si", "Si", "Si", "Si", "Si", "Si"], "cartesian_positions_angstrom": [[3.406, 9.595, -18.696], [5.572, 8.052, -18.693], [0.192, 5.767, -18.674], [-1.982, 7.301, -18.669], [7.73, 6.531, -18.671], [1.259, 11.13, -18.659], [-4.144, 8.817, -18.652], [2.346, 4.245, -18.648], [-3.321, 3.824, -17.32], [-0.06, 7.622, -17.292], [0.442, 3.907, -17.264], [5.833, 6.24, -17.263], [-0.633, 10.789, -17.255], [2.592, 2.412, -17.235], [-2.276, 9.12, -17.241], [4.22, 4.54, -17.23], [-1.695, 5.464, -17.225], [-1.171, 2.238, -17.228], [-5.505, 5.326, -17.22], [1.53, 9.312, -17.223], [3.682, 7.765, -17.226], [0.943, 0.729, -17.203], [-3.856, 6.991, -17.171], [2.09, 6.063, -17.173], [3.465, 9.612, -16.036], [5.584, 8.145, -16.022], [0.195, 5.758, -16.009], [-1.908, 7.301, -15.987], [7.676, 6.468, -15.956], [-4.191, 8.836, -15.918], [1.222, 11.132, -15.913], [2.313, 4.204, -15.911], [-6.086, 7.037, -14.616], [5.205, 6.198, -14.462], [-2.132, 9.361, -14.336], [-0.329, 7.171, -14.256], [0.713, 4.364, -14.2], [1.763, 9.036, -14.202], [-3.146, 5.942, -14.164], [-3.884, 3.264, -14.182], [-1.117, 2.372, -14.168], [-0.27, 11.309, -14.09], [3.636, 3.847, -13.968], [0.44, 5.928, -11.94], [-6.351, 7.651, -11.948], [2.339, 7.773, -11.868], [-1.862, 1.57, -11.69], [4.501, 6.281, -11.652], [-8.428, 6.073, -11.526], [-3.833, 6.753, -11.478], [-2.352, 8.839, -9.917], [-4.293, 4.709, -9.768], [2.127, 3.105, -9.76], [-0.011, 4.666, -9.71], [4.344, 4.565, -9.702], [-0.124, 10.419, -9.658], [2.214, 9.224, -9.661], [-2.185, 3.174, -9.648], [2.129, 1.522, -7.613], [-0.027, 12.159, -7.587], [-2.135, 1.542, -7.571], [2.216, 7.643, -7.554], [-2.172, 7.639, -7.548], [-4.327, 6.112, -7.529], [4.36, 6.111, -7.532], [0.018, 6.178, -7.512], [-2.16, 9.162, -5.399], [-4.319, 4.581, -5.399], [2.16, 3.054, -5.399], [0.0, 10.689, -5.399], [2.16, 9.162, -5.399], [0.0, 4.581, -5.399], [-2.16, 3.054, -5.399], [4.319, 4.581, -5.399], [-8.638, 6.108, -3.239], [-2.16, 7.635, -3.239], [4.319, 6.108, -3.239], [2.16, 1.527, -3.239], [-4.319, 6.108, -3.239], [2.16, 7.635, -3.239], [0.0, 6.108, -3.239], [-2.16, 1.527, -3.239], [2.16, 3.054, -1.08], [0.0, 10.689, -1.08], [-2.16, 3.054, -1.08], [4.319, 4.581, -1.08], [-2.16, 9.162, -1.08], [-4.319, 4.581, -1.08], [2.16, 9.162, -1.08], [0.0, 4.581, -1.08], [4.319, 6.108, 1.08], [-6.478, 7.635, 1.08], [0.0, 6.108, 1.08], [-2.16, 1.527, 1.08], [-8.638, 6.108, 1.08], [-2.16, 7.635, 1.08], [-4.319, 6.108, 1.08], [2.16, 7.635, 1.08], [-2.16, 3.054, 3.239], [4.319, 4.581, 3.239], [2.16, 9.162, 3.239], [0.0, 4.581, 3.239], [2.16, 3.054, 3.239], [0.0, 10.689, 3.239], [-2.16, 9.162, 3.239], [-4.319, 4.581, 3.239], [0.0, 6.108, 5.399], [-2.16, 1.527, 5.399], [-4.319, 6.108, 5.399], [2.16, 7.635, 5.399], [4.319, 6.108, 5.399], [-6.478, 7.635, 5.399], [0.0, 0.0, 5.399], [-2.16, 7.635, 5.399], [-2.147, 9.235, 7.512], [2.137, 3.06, 7.527], [4.296, 4.582, 7.542], [2.19, 9.164, 7.535], [0.049, 10.701, 7.556], [-4.305, 4.599, 7.569], [-2.194, 3.001, 7.585], [-0.041, 4.583, 7.618], [-4.354, 6.245, 9.636], [0.035, 0.064, 9.666], [6.335, 7.364, 9.652], [2.16, 7.631, 9.714], [-2.184, 7.742, 9.72], [-0.057, 6.166, 9.768], [2.167, 1.66, 9.766], [4.1, 5.793, 9.902], [2.632, 3.709, 11.463], [-1.964, 3.004, 11.53], [2.361, 9.364, 11.647], [-4.023, 4.628, 11.665], [0.169, 10.839, 11.882], [0.107, 4.588, 11.948], [-1.713, 8.97, 11.974], [1.42, 6.823, 13.943], [-2.459, 2.207, 14.112], [-3.349, 5.36, 14.149], [3.349, 2.948, 14.148], [-6.055, 6.388, 14.197], [8.207, 6.034, 14.2], [-1.515, 7.407, 14.234], [-2.518, 10.275, 14.259], [4.312, 6.406, 14.374], [2.495, 9.32, 14.559], [0.384, 3.948, 14.624], [0.15, 7.304, 15.906], [-0.945, 1.985, 15.927], [2.264, 5.79, 15.924], [-3.102, 3.446, 15.987], [4.558, 4.286, 16.0], [-5.254, 5.077, 16.016], [-1.988, 8.845, 16.013], [-7.35, 6.579, 16.048], [2.606, 3.956, 17.183], [-0.095, 9.145, 17.19], [-3.876, 8.541, 17.221], [-1.224, 3.805, 17.222], [-3.357, 5.316, 17.229], [7.992, 6.279, 17.24], [0.412, 5.498, 17.234], [0.961, 2.288, 17.24], [1.5, 10.843, 17.253], [3.672, 9.3, 17.25], [2.049, 7.605, 17.25], [-1.734, 6.986, 17.256], [4.182, 6.092, 17.259], [5.834, 7.756, 17.274], [-5.491, 6.884, 17.311], [6.399, 4.596, 17.309], [0.169, 7.321, 18.65], [2.314, 5.781, 18.659], [-0.912, 1.99, 18.669], [4.476, 4.266, 18.676], [-3.081, 3.5, 18.683], [-1.99, 8.84, 18.677], [-5.242, 5.015, 18.69], [-7.406, 6.562, 18.703], [2.587, 3.941, 19.979], [7.982, 6.24, 19.99], [0.425, 5.472, 19.98], [5.823, 7.762, 19.987], [-1.733, 6.997, 19.983], [3.665, 9.282, 19.994], [-3.889, 8.525, 19.98], [1.503, 10.817, 19.993], [0.969, 2.296, 19.996], [6.37, 4.58, 19.988], [-1.194, 3.824, 19.99], [4.206, 6.106, 19.99], [-3.349, 5.342, 19.99], [2.049, 7.63, 19.984], [-5.508, 6.87, 19.999], [-0.108, 9.16, 19.98], [-0.922, 1.974, 21.362], [4.48, 4.263, 21.36], [-3.079, 3.496, 21.366], [2.318, 5.788, 21.354], [-5.238, 5.023, 21.367], [0.16, 7.314, 21.35], [-7.399, 6.555, 21.372], [-1.998, 8.843, 21.359], [2.585, 3.941, 22.701], [7.984, 6.232, 22.707], [0.425, 5.467, 22.699], [5.824, 7.757, 22.707], [-1.734, 6.996, 22.701], [3.665, 9.284, 22.706], [-3.893, 8.524, 22.702], [1.506, 10.813, 22.708], [0.967, 2.291, 22.711], [6.366, 4.583, 22.704], [-1.192, 3.817, 22.709], [4.206, 6.108, 22.705], [-3.35, 5.342, 22.71], [2.047, 7.634, 22.702], [-5.51, 6.871, 22.71], [-0.112, 9.162, 22.699], [-0.923, 1.969, 24.051], [4.475, 4.264, 24.047], [-3.079, 3.494, 24.053], [2.318, 5.786, 24.042], [-5.236, 5.022, 24.045], [0.16, 7.314, 24.034], [-7.399, 6.552, 24.05], [-2.002, 8.845, 24.035], [2.582, 3.942, 25.422], [7.984, 6.229, 25.432], [0.421, 5.464, 25.408], [5.823, 7.758, 25.428], [-1.74, 6.999, 25.417], [3.665, 9.284, 25.424], [-3.898, 8.529, 25.421], [1.509, 10.814, 25.428], [0.965, 2.286, 25.423], [6.365, 4.585, 25.421], [-1.192, 3.809, 25.429], [4.202, 6.11, 25.425], [-3.346, 5.338, 25.431], [2.048, 7.63, 25.42], [-5.508, 6.867, 25.423], [-0.112, 9.16, 25.409]]}, "structure_relaxed_in_r2scan": {"lattice_angstrom": [[8.638, 6.108, 0.0], [-8.638, 6.108, 0.0], [-5.413, -0.751, 45.416]], "species": ["Fe", "Fe", "Fe", "Fe", "Fe", "Fe", "Fe", "Fe", "Si", "Si", "Si", "Si", "Si", "Si", "Si", "Si", "Si", "Si", "Si", "Si", "Si", "Si", "Si", "Si", "Fe", "Fe", "Fe", "Fe", "Fe", "Fe", "Fe", "Fe", "In", "In", "In", "As", "As", "In", "In", "As", "In", "As", "As", "In", "As", "As", "As", "In", "In", "In", "In", "As", "In", "As", "As", "As", "In", "In", "As", "In", "As", "As", "As", "In", "In", "In", "In", "As", "In", "As", "In", "As", "In", "As", "In", "As", "In", "As", "In", "As", "In", "As", "In", "As", "In", "As", "In", "As", "In", "As", "In", "As", "In", "As", "In", "As", "In", "As", "In", "As", "In", "As", "In", "As", "In", "As", "In", "As", "In", "As", "In", "As", "In", "As", "In", "In", "As", "In", "As", "As", "In", "As", "In", "In", "As", "As", "As", "In", "As", "In", "In", "In", "In", "As", "As", "As", "In", "As", "As", "In", "In", "As", "In", "As", "As", "In", "In", "In", "Fe", "Fe", "Fe", "Fe", "Fe", "Fe", "Fe", "Fe", "Si", "Si", "Si", "Si", "Si", "Si", "Si", "Si", "Si", "Si", "Si", "Si", "Si", "Si", "Si", "Si", "Fe", "Fe", "Fe", "Fe", "Fe", "Fe", "Fe", "Fe", "Si", "Si", "Si", "Si", "Si", "Si", "Si", "Si", "Si", "Si", "Si", "Si", "Si", "Si", "Si", "Si", "Fe", "Fe", "Fe", "Fe", "Fe", "Fe", "Fe", "Fe", "Si", "Si", "Si", "Si", "Si", "Si", "Si", "Si", "Si", "Si", "Si", "Si", "Si", "Si", "Si", "Si", "Fe", "Fe", "Fe", "Fe", "Fe", "Fe", "Fe", "Fe", "Si", "Si", "Si", "Si", "Si", "Si", "Si", "Si", "Si", "Si", "Si", "Si", "Si", "Si", "Si", "Si"], "cartesian_positions_angstrom": [[3.401, 9.592, -18.698], [5.57, 8.059, -18.688], [0.18, 5.773, -18.674], [-1.995, 7.296, -18.674], [7.731, 6.541, -18.672], [1.254, 11.127, -18.658], [-4.149, 8.826, -18.657], [2.341, 4.254, -18.662], [-3.336, 3.816, -17.318], [-0.076, 7.631, -17.277], [0.447, 3.913, -17.268], [5.838, 6.241, -17.257], [-0.625, 10.793, -17.246], [2.59, 2.41, -17.274], [-2.26, 9.128, -17.242], [4.217, 4.556, -17.244], [-1.692, 5.457, -17.238], [-1.187, 2.252, -17.224], [-5.513, 5.333, -17.234], [1.536, 9.313, -17.206], [3.682, 7.774, -17.222], [0.936, 0.744, -17.222], [-3.858, 6.995, -17.188], [2.071, 6.069, -17.178], [3.466, 9.626, -16.022], [5.569, 8.15, -15.995], [0.18, 5.759, -15.996], [-1.924, 7.286, -15.992], [7.688, 6.485, -15.95], [-4.194, 8.845, -15.928], [1.233, 11.162, -15.919], [2.316, 4.189, -15.935], [-6.121, 7.102, -14.608], [5.255, 6.156, -14.461], [-2.149, 9.347, -14.324], [-0.343, 7.174, -14.25], [0.717, 4.368, -14.214], [1.732, 9.072, -14.196], [-3.206, 5.915, -14.229], [-3.935, 3.208, -14.145], [-1.12, 2.376, -14.192], [-0.273, 11.304, -14.086], [3.628, 3.852, -14.001], [0.472, 5.936, -11.953], [-6.356, 7.599, -11.904], [2.364, 7.784, -11.871], [-1.838, 1.611, -11.697], [4.539, 6.284, -11.674], [-8.445, 6.055, -11.528], [-3.804, 6.697, -11.529], [-2.352, 8.812, -9.986], [-4.286, 4.713, -9.75], [2.131, 3.11, -9.776], [0.006, 4.691, -9.698], [4.357, 4.567, -9.712], [-0.131, 10.413, -9.65], [2.222, 9.23, -9.667], [-2.165, 3.186, -9.638], [2.136, 1.531, -7.608], [-0.016, 12.158, -7.598], [-2.134, 1.538, -7.562], [2.222, 7.648, -7.547], [-2.169, 7.663, -7.557], [-4.31, 6.121, -7.53], [4.359, 6.102, -7.552], [0.017, 6.194, -7.51], [-2.16, 9.162, -5.399], [-4.319, 4.581, -5.399], [2.16, 3.054, -5.399], [0.0, 10.689, -5.399], [2.16, 9.162, -5.399], [0.0, 4.581, -5.399], [-2.16, 3.054, -5.399], [4.319, 4.581, -5.399], [-8.638, 6.108, -3.239], [-2.16, 7.635, -3.239], [4.319, 6.108, -3.239], [2.16, 1.527, -3.239], [-4.319, 6.108, -3.239], [2.16, 7.635, -3.239], [0.0, 6.108, -3.239], [-2.16, 1.527, -3.239], [2.16, 3.054, -1.08], [0.0, 10.689, -1.08], [-2.16, 3.054, -1.08], [4.319, 4.581, -1.08], [-2.16, 9.162, -1.08], [-4.319, 4.581, -1.08], [2.16, 9.162, -1.08], [0.0, 4.581, -1.08], [4.319, 6.108, 1.08], [-6.478, 7.635, 1.08], [0.0, 6.108, 1.08], [-2.16, 1.527, 1.08], [-8.638, 6.108, 1.08], [-2.16, 7.635, 1.08], [-4.319, 6.108, 1.08], [2.16, 7.635, 1.08], [-2.16, 3.054, 3.239], [4.319, 4.581, 3.239], [2.16, 9.162, 3.239], [0.0, 4.581, 3.239], [2.16, 3.054, 3.239], [0.0, 10.689, 3.239], [-2.16, 9.162, 3.239], [-4.319, 4.581, 3.239], [0.0, 6.108, 5.399], [-2.16, 1.527, 5.399], [-4.319, 6.108, 5.399], [2.16, 7.635, 5.399], [4.319, 6.108, 5.399], [-6.478, 7.635, 5.399], [0.0, 0.0, 5.399], [-2.16, 7.635, 5.399], [-2.145, 9.247, 7.513], [2.157, 3.069, 7.528], [4.303, 4.605, 7.549], [2.191, 9.158, 7.552], [0.056, 10.706, 7.549], [-4.301, 4.594, 7.56], [-2.184, 2.999, 7.597], [-0.032, 4.588, 7.609], [-4.331, 6.249, 9.629], [0.048, 0.067, 9.673], [6.334, 7.359, 9.645], [2.174, 7.631, 9.715], [-2.165, 7.757, 9.708], [-0.046, 6.166, 9.779], [2.179, 1.66, 9.748], [4.105, 5.769, 9.964], [2.665, 3.661, 11.5], [-1.98, 2.999, 11.525], [2.386, 9.341, 11.683], [-4.012, 4.658, 11.671], [0.188, 10.842, 11.882], [0.111, 4.543, 11.911], [-1.7, 8.981, 11.983], [1.412, 6.825, 13.961], [-2.463, 2.197, 14.096], [-3.366, 5.366, 14.169], [3.31, 2.939, 14.189], [-6.102, 6.356, 14.167], [8.19, 6.067, 14.185], [-1.506, 7.403, 14.241], [-2.527, 10.267, 14.257], [4.298, 6.384, 14.364], [2.619, 9.261, 14.557], [0.363, 3.995, 14.614], [0.154, 7.276, 15.921], [-0.94, 2.006, 15.922], [2.26, 5.789, 15.928], [-3.093, 3.45, 15.978], [4.544, 4.266, 16.003], [-5.262, 5.085, 15.994], [-1.998, 8.838, 15.998], [-7.352, 6.584, 16.037], [2.608, 3.952, 17.192], [-0.107, 9.143, 17.182], [-3.871, 8.531, 17.236], [-1.23, 3.811, 17.232], [-3.368, 5.323, 17.218], [7.996, 6.272, 17.217], [0.411, 5.487, 17.266], [0.952, 2.29, 17.244], [1.498, 10.843, 17.238], [3.681, 9.301, 17.253], [2.052, 7.617, 17.251], [-1.728, 6.985, 17.254], [4.198, 6.094, 17.258], [5.844, 7.752, 17.26], [-5.504, 6.874, 17.306], [6.387, 4.596, 17.291], [0.166, 7.322, 18.66], [2.314, 5.785, 18.661], [-0.917, 1.982, 18.666], [4.468, 4.256, 18.684], [-3.076, 3.505, 18.685], [-1.996, 8.838, 18.677], [-5.244, 5.016, 18.689], [-7.41, 6.554, 18.706], [2.587, 3.931, 19.979], [7.982, 6.228, 19.985], [0.43, 5.462, 19.98], [5.825, 7.753, 19.98], [-1.73, 6.987, 19.987], [3.669, 9.276, 19.994], [-3.889, 8.514, 19.986], [1.506, 10.806, 19.988], [0.967, 2.301, 19.992], [6.365, 4.59, 19.984], [-1.193, 3.828, 19.987], [4.207, 6.114, 19.986], [-3.352, 5.353, 19.989], [2.05, 7.64, 19.98], [-5.512, 6.878, 19.997], [-0.111, 9.17, 19.98], [-0.924, 1.972, 21.361], [4.478, 4.263, 21.365], [-3.082, 3.496, 21.368], [2.318, 5.788, 21.356], [-5.239, 5.024, 21.369], [0.158, 7.312, 21.354], [-7.401, 6.552, 21.374], [-1.999, 8.844, 21.36], [2.587, 3.932, 22.705], [7.986, 6.224, 22.713], [0.427, 5.458, 22.705], [5.826, 7.75, 22.713], [-1.734, 6.988, 22.708], [3.666, 9.277, 22.712], [-3.892, 8.516, 22.709], [1.506, 10.805, 22.712], [0.969, 2.298, 22.712], [6.367, 4.59, 22.71], [-1.191, 3.824, 22.714], [4.207, 6.116, 22.711], [-3.348, 5.351, 22.713], [2.05, 7.641, 22.707], [-5.509, 6.88, 22.713], [-0.11, 9.169, 22.702], [-0.922, 1.97, 24.063], [4.475, 4.262, 24.063], [-3.082, 3.495, 24.064], [2.316, 5.784, 24.055], [-5.239, 5.025, 24.058], [0.16, 7.315, 24.046], [-7.4, 6.552, 24.06], [-2.001, 8.843, 24.047], [2.585, 3.933, 25.442], [7.986, 6.221, 25.441], [0.429, 5.458, 25.423], [5.828, 7.751, 25.437], [-1.733, 6.988, 25.432], [3.669, 9.277, 25.431], [-3.896, 8.519, 25.436], [1.51, 10.804, 25.433], [0.968, 2.294, 25.437], [6.364, 4.591, 25.432], [-1.188, 3.821, 25.44], [4.205, 6.116, 25.439], [-3.349, 5.352, 25.438], [2.047, 7.641, 25.43], [-5.512, 6.881, 25.436], [-0.113, 9.169, 25.419]]}}], "notes_on_the_results": {"notes": ["at electron barriers under 0.11 eV the Fermi level is inside r²SCAN's own conduction band, whose electrons may hold the barrier up", "the search could add or remove atoms at the chemical potentials given, as if from a reservoir, and the interface energy includes what that gained; had the two crystals been their only source, with pure elements left over, the same cells would give 2.01 J/m², or less if those elements reacted in turn"]}, "run_times": ["structure search with the learned potential PET-MAD, 6 runs (156 to 248 atoms): 711 to 1,732 s each on 16 vCPUs (AMD EPYC, Intel Xeon).", "r²SCAN relaxation in our DFT code, 4 runs (229 to 248 atoms): 195 to 717 s each on 60 vCPUs (AMD EPYC, Intel Xeon).", "r²SCAN single point in our DFT code (229 atoms): 883 s on 60 vCPUs (AMD EPYC).", "r²SCAN single point in our DFT code, 3 runs (230 to 248 atoms): 185 to 590 s each on 60 vCPUs (AMD EPYC, Intel Xeon)."]}